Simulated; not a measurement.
{"formula": "Na2H2P2O7·6H2O", "space_group": "C2/c", "property": "band gap", "method": {"name": "HSE06, without phonons or spin–orbit coupling, but for the values that name the coupling", "program": "dft"}, "values": {"band_gap_eV": 7.32, "gap_type": "direct", "valence_top_at": "Γ", "conduction_bottom_at": "Γ", "least_direct_gap_eV": 7.32, "band_gap_with_spin_orbit_eV": 7.32}, "structure": {"cell": {"a": 13.879, "b": 6.814, "c": 13.159, "beta": 117.34}, "sites": [["Na", "8f", 0.237, 0.1194, 0.2307], ["H", "8f", -0.0029, 0.0127, 0.8861], ["H", "8f", 0.0304, 0.3134, 0.6564], ["H", "8f", 0.0564, 0.1688, 0.98], ["H", "8f", 0.16, 0.1196, 0.8776], ["H", "8f", 0.1782, 0.2315, 0.5553], ["H", "8f", 0.2126, 0.3771, 0.4025], ["H", "8f", 0.217, 0.4281, 0.0674], ["P", "8f", -0.003, 0.3685, 0.3606], ["O", "4e", 0, 0.2742, 0.25], ["O", "8f", 0.0379, 0.1362, 0.8997], ["O", "8f", 0.0622, 0.215, 0.1077], ["O", "8f", 0.074, 0.4414, 0.6848], ["O", "8f", 0.1106, 0.4175, 0.4477], ["O", "8f", 0.2223, 0.1166, 0.862], ["O", "8f", 0.229, 0.1493, 0.618]], "relaxed_in": "r²SCAN+rVV10", "starting_structure": "a calculated one from the Materials Project"}, "ground_state": {"method": "r²SCAN+rVV10", "program": "dft", "energy_above_hull_meV_per_atom": 3, "band_gap_eV": 6.02, "magnetic_order": "none"}, "notes_on_the_results": {"notes": ["Spin–orbit coupling doesn't change the gap in r²SCAN on this structure, and so is taken not to change HSE06's."], "on_the_method": {"known_error": "In our tests on 19 crystals other than halides to which it gave over 6 eV, HSE06 missed the measured gap, mostly an edge of absorption, by 0.65 eV on average, and was usually too narrow."}}, "run_times": {"this_property": ["HSE06 single point with band energies (62 atoms, 15 k-points, bands at 6 k-points): 38 s on 16 vCPUs (AMD EPYC).", "r²SCAN single point, 2 runs (62 atoms): 8 s (25 k-points) and 17 s (81 k-points) on 16 vCPUs (AMD EPYC).", "r²SCAN single point with band energies, 2 runs (62 atoms, 25 k-points): 10 s (bands at 5 k-points) and 25 s (bands at 54 k-points) on 16 vCPUs (AMD EPYC).", "r²SCAN+SOC single point with band energies (62 atoms, 25 k-points, with a search for the band edges over many further k-points): 34 s on 16 vCPUs (AMD EPYC).", "Together these used 35 vCPU-minutes.", "Of these, the runs added for a study of the band edges with spin–orbit coupling (methods run: r²SCAN, r²SCAN+SOC) used 25 vCPU-minutes.", "A calculation may also rest on runs that weren't added for it."]}}